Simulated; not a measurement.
{"material": "Si₀.₉₆₈₇₅Sn₀.₀₃₁₂₅/Ge on Si(001)", "family": "junctions of silicon, germanium and tin", "design": {"substrate": "Si", "face": "001", "first": "Si0.96875Sn0.03125", "second": "Ge"}, "junction": "Si₀.₉₆₈₇₅Sn₀.₀₃₁₂₅/Ge on Si(001)", "substrate": "Si", "face": "001", "method": "VASP. Each layer is strained to the substrate's lattice and relaxed in r²SCAN+rVV10. Its band edges are HSE06's, plus the shift that spin–orbit coupling gives the valence edge in r²SCAN. A superlattice of the two, relaxed in r²SCAN, lines them up. An alloy's conduction edge is the centre of its lowest unfolded valley. Its valence edge comes from the centre of its cell's three top levels, split again by the standard three-band formula, with its parents' calculated splitting under this strain and the cell's own strength of spin–orbit coupling.", "check_against_measurements": {"summary": "Against 19 measured junctions on (001), the barrier for holes missed by 0.10 eV on average, which passed narrowly. Most were measured by only one laboratory each, 17 have pure silicon as one side, and only three differ in tin, by up to 10%. The four barriers for electrons all join silicon to alloys with at most 35% germanium, so those in germanium-rich or tin alloys are unchecked, as are junctions of germanium with its tin alloys, the (110) face and the gaps.", "properties": {"barrier for holes": {"bar": "met", "least_change_taken_as_resolved": "0.2 eV"}, "barrier for electrons": {"bar": "missed, with only four measured junctions against the six needed, though those were 0.05 eV off on average", "least_change_taken_as_resolved": "0.2 eV"}}}, "limits": "The atoms are at rest and the interfaces abrupt. Each layer is taken as coherent and uniform, whether or not it could be grown so. This method's gaps are mostly too small, by up to about 0.3 eV in cubic III–V compounds, 0.5 in cubic II–VI ones and 0.9 in ZnO, so it can close a narrow gap that is really open. Against the centre of the top levels in cells of 256 atoms, in r²SCAN without spin–orbit coupling, an alloy's valence edge was mostly within 0.04 eV, but up to 0.12 too low in alloys of very unlike anions, whose highest, partly localised level lay up to 0.18 above it. The small cell also mixes the valleys, so the conduction edge can lie 0.3 eV above the cell's lowest level, and is then uncertain by about 0.1.", "definition": "A barrier is the step in energy that a carrier meets in passing from the first layer into the second, as the mean of the superlattice's two interfaces. For electrons it is the second layer's conduction edge less the first's, and for holes the first layer's valence edge less the second's.", "barriers_eV": {"HSE06": {"electrons": 0.405, "holes": -0.856}, "HSE06 with spin–orbit coupling": {"electrons": 0.405, "holes": -0.921}}, "alignment_as_calculated": "of type II, with electrons in the first layer and holes in the second, whose edges lie 0.05 eV apart (within the method's error of touching)", "first_layer": {"material": "Si0.96875Sn0.03125", "cell": "one special quasirandom structure of 32 atoms", "unstrained_a_by_Vegards_law_A": 5.466, "mean_strain_in_plane_percent": -0.62, "strain_along_growth_axis_percent": 0.43, "mean_tensile_stress_in_plane_GPa": -1.1, "mean_bond_lengths_A": {"Si–Si": 2.351, "Si–Sn": 2.512}, "band_gap_eV": {"HSE06": 1.004, "HSE06 with spin–orbit coupling": 0.971}, "HSE06_valleys_above_conduction_edge_eV": {"Δ": [0.0, 0.0, 0.08], "X": [0.11, 0.11, 0.18], "L": [1.07, 1.07, 1.07, 1.07], "Γ": [2.11]}, "splitting_of_top_two_valence_bands_from_its_parents_under_this_strain_eV": 0.039, "small_cells_own_highest_level_above_the_valence_edge_eV": 0.014, "structure_before_relaxing": {"cell_A": [[7.682, 0.0, 0.0], [0.0, 7.682, 0.0], [0.0, 0.0, 10.996]], "symbols": ["Si", "Si", "Si", "Si", "Si", "Si", "Si", "Si", "Si", "Si", "Si", "Si", "Si", "Si", "Si", "Si", "Si", "Si", "Si", "Si", "Si", "Si", "Si", "Si", "Si", "Si", "Si", "Si", "Si", "Sn", "Si", "Si"], "positions_A": [[0.0, 0.0, 0.687], [1.92, 0.0, 2.062], [1.92, 1.92, 3.436], [0.0, 1.92, 4.811], [0.0, 0.0, 6.185], [1.92, 0.0, 7.56], [1.92, 1.92, 8.934], [0.0, 1.92, 10.309], [0.0, 3.841, 0.687], [1.92, 3.841, 2.062], [1.92, 5.762, 3.436], [0.0, 5.762, 4.811], [0.0, 3.841, 6.185], [1.92, 3.841, 7.56], [1.92, 5.762, 8.934], [0.0, 5.762, 10.309], [3.841, 0.0, 0.687], [5.762, 0.0, 2.062], [5.762, 1.92, 3.436], [3.841, 1.92, 4.811], [3.841, 0.0, 6.185], [5.762, 0.0, 7.56], [5.762, 1.92, 8.934], [3.841, 1.92, 10.309], [3.841, 3.841, 0.687], [5.762, 3.841, 2.062], [5.762, 5.762, 3.436], [3.841, 5.762, 4.811], [3.841, 3.841, 6.185], [5.762, 3.841, 7.56], [5.762, 5.762, 8.934], [3.841, 5.762, 10.309]]}, "structure_after_relaxing": {"cell_A": [[7.682, 0.0, 0.0], [0.0, 7.682, 0.0], [0.0, 0.0, 10.979]], "symbols": ["Si", "Si", "Si", "Si", "Si", "Si", "Si", "Si", "Si", "Si", "Si", "Si", "Si", "Si", "Si", "Si", "Si", "Si", "Si", "Si", "Si", "Si", "Si", "Si", "Si", "Si", "Si", "Si", "Si", "Sn", "Si", "Si"], "positions_A": [[0.02, -0.0, 0.713], [1.92, -0.0, 2.059], [1.92, 1.901, 3.404], [0.018, 1.9, 4.775], [0.002, 0.0, 6.18], [1.92, -0.0, 7.548], [1.92, 1.919, 8.916], [0.02, 1.902, 10.321], [0.0, 3.841, 0.688], [1.92, 3.841, 2.058], [1.92, 5.781, 3.404], [0.018, 5.782, 4.775], [0.114, 3.841, 6.075], [1.92, 3.841, 7.541], [1.92, 5.763, 8.916], [0.02, 5.78, 10.321], [3.821, -0.0, 0.713], [5.762, -0.0, 2.06], [5.762, 1.92, 3.429], [3.823, 1.9, 4.775], [3.839, 0.0, 6.18], [5.762, 0.0, 7.556], [5.762, 1.807, 9.022], [3.821, 1.902, 10.321], [3.841, 3.841, 0.688], [5.762, 3.841, 2.059], [5.762, 5.762, 3.429], [3.823, 5.782, 4.775], [3.727, 3.841, 6.075], [5.762, 3.841, 7.548], [5.762, 5.875, 9.022], [3.821, 5.78, 10.321]]}}, "second_layer": {"material": "Ge", "cell": "four atoms", "unstrained_a_by_Vegards_law_A": 5.65, "mean_strain_in_plane_percent": -3.86, "strain_along_growth_axis_percent": 2.84, "mean_tensile_stress_in_plane_GPa": -6.5, "mean_bond_lengths_A": {"Ge–Ge": 2.408}, "band_gap_eV": {"HSE06": 0.553, "HSE06 with spin–orbit coupling": 0.455}, "HSE06_valleys_above_conduction_edge_eV": {"Δ": [-0.0, -0.0, 0.68], "L": [0.13, 0.13, 0.13, 0.13], "X": [0.23, 0.23, 0.83], "Γ": [0.62]}, "r2SCAN_splitting_of_top_two_valence_bands_eV": 0.162, "structure_before_relaxing": {"cell_A": [[3.841, 0.0, 0.0], [0.0, 3.841, 0.0], [0.0, 0.0, 5.863]], "symbols": ["Ge", "Ge", "Ge", "Ge"], "positions_A": [[0.0, 0.0, 0.733], [1.92, 0.0, 2.199], [1.92, 1.92, 3.664], [0.0, 1.92, 5.13]]}, "structure_after_relaxing": {"cell_A": [[3.841, 0.0, 0.0], [0.0, 3.841, 0.0], [0.0, 0.0, 5.81]], "symbols": ["Ge", "Ge", "Ge", "Ge"], "positions_A": [[0.0, -0.0, 0.726], [1.92, 0.0, 2.179], [1.92, 1.92, 3.632], [-0.0, 1.92, 5.084]]}}, "superlattice_before_relaxing": {"cell_A": [[7.682, 0.0, 0.0], [0.0, 7.682, 0.0], [0.0, 0.0, 33.9]], "symbols": ["Si", "Si", "Si", "Si", "Si", "Si", "Si", "Si", "Si", "Si", "Si", "Si", "Si", "Si", "Si", "Si", "Si", "Si", "Si", "Si", "Si", "Si", "Si", "Si", "Si", "Si", "Si", "Si", "Si", "Sn", "Si", "Si", "Si", "Si", "Si", "Si", "Si", "Si", "Si", "Si", "Si", "Si", "Si", "Si", "Si", "Si", "Si", "Si", "Ge", "Ge", "Ge", "Ge", "Ge", "Ge", "Ge", "Ge", "Ge", "Ge", "Ge", "Ge", "Ge", "Ge", "Ge", "Ge", "Ge", "Ge", "Ge", "Ge", "Ge", "Ge", "Ge", "Ge", "Ge", "Ge", "Ge", "Ge", "Ge", "Ge", "Ge", "Ge", "Ge", "Ge", "Ge", "Ge", "Ge", "Ge", "Ge", "Ge", "Ge", "Ge", "Ge", "Ge", "Ge", "Ge", "Ge", "Ge"], "positions_A": [[0.02, 0.0, 0.713], [1.92, 0.0, 2.059], [1.92, 1.901, 3.404], [0.018, 1.9, 4.775], [0.002, 0.0, 6.18], [1.92, 0.0, 7.548], [1.92, 1.919, 8.916], [0.02, 1.902, 10.321], [0.0, 3.841, 0.688], [1.92, 3.841, 2.058], [1.92, 5.781, 3.404], [0.018, 5.782, 4.775], [0.114, 3.841, 6.075], [1.92, 3.841, 7.541], [1.92, 5.763, 8.916], [0.02, 5.78, 10.321], [3.821, 0.0, 0.713], [5.762, 0.0, 2.06], [5.762, 1.92, 3.429], [3.823, 1.9, 4.775], [3.839, 0.0, 6.18], [5.762, 0.0, 7.556], [5.762, 1.807, 9.022], [3.821, 1.902, 10.321], [3.841, 3.841, 0.688], [5.762, 3.841, 2.059], [5.762, 5.762, 3.429], [3.823, 5.782, 4.775], [3.727, 3.841, 6.075], [5.762, 3.841, 7.548], [5.762, 5.875, 9.022], [3.821, 5.78, 10.321], [0.02, 0.0, 11.692], [1.92, 0.0, 13.038], [1.92, 1.901, 14.383], [0.018, 1.9, 15.755], [0.0, 3.841, 11.667], [1.92, 3.841, 13.037], [1.92, 5.781, 14.383], [0.018, 5.782, 15.755], [3.821, 0.0, 11.692], [5.762, 0.0, 13.039], [5.762, 1.92, 14.409], [3.823, 1.9, 15.755], [3.841, 3.841, 11.667], [5.762, 3.841, 13.038], [5.762, 5.762, 14.409], [3.823, 5.782, 15.755], [0.0, 0.0, 17.195], [1.92, 0.0, 18.648], [1.92, 1.92, 20.1], [0.0, 1.92, 21.553], [0.0, 0.0, 23.005], [1.92, 0.0, 24.458], [1.92, 1.92, 25.911], [0.0, 1.92, 27.363], [0.0, 0.0, 28.816], [1.92, 0.0, 30.268], [1.92, 1.92, 31.721], [0.0, 1.92, 33.174], [0.0, 3.841, 17.195], [1.92, 3.841, 18.648], [1.92, 5.762, 20.1], [0.0, 5.762, 21.553], [0.0, 3.841, 23.005], [1.92, 3.841, 24.458], [1.92, 5.762, 25.911], [0.0, 5.762, 27.363], [0.0, 3.841, 28.816], [1.92, 3.841, 30.268], [1.92, 5.762, 31.721], [0.0, 5.762, 33.174], [3.841, 0.0, 17.195], [5.762, 0.0, 18.648], [5.762, 1.92, 20.1], [3.841, 1.92, 21.553], [3.841, 0.0, 23.005], [5.762, 0.0, 24.458], [5.762, 1.92, 25.911], [3.841, 1.92, 27.363], [3.841, 0.0, 28.816], [5.762, 0.0, 30.268], [5.762, 1.92, 31.721], [3.841, 1.92, 33.174], [3.841, 3.841, 17.195], [5.762, 3.841, 18.648], [5.762, 5.762, 20.1], [3.841, 5.762, 21.553], [3.841, 3.841, 23.005], [5.762, 3.841, 24.458], [5.762, 5.762, 25.911], [3.841, 5.762, 27.363], [3.841, 3.841, 28.816], [5.762, 3.841, 30.268], [5.762, 5.762, 31.721], [3.841, 5.762, 33.174]]}, "superlattice_after_relaxing": {"cell_A": [[7.682, 0.0, 0.0], [0.0, 7.682, 0.0], [0.0, 0.0, 33.9]], "symbols": ["Si", "Si", "Si", "Si", "Si", "Si", "Si", "Si", "Si", "Si", "Si", "Si", "Si", "Si", "Si", "Si", "Si", "Si", "Si", "Si", "Si", "Si", "Si", "Si", "Si", "Si", "Si", "Si", "Si", "Sn", "Si", "Si", "Si", "Si", "Si", "Si", "Si", "Si", "Si", "Si", "Si", "Si", "Si", "Si", "Si", "Si", "Si", "Si", "Ge", "Ge", "Ge", "Ge", "Ge", "Ge", "Ge", "Ge", "Ge", "Ge", "Ge", "Ge", "Ge", "Ge", "Ge", "Ge", "Ge", "Ge", "Ge", "Ge", "Ge", "Ge", "Ge", "Ge", "Ge", "Ge", "Ge", "Ge", "Ge", "Ge", "Ge", "Ge", "Ge", "Ge", "Ge", "Ge", "Ge", "Ge", "Ge", "Ge", "Ge", "Ge", "Ge", "Ge", "Ge", "Ge", "Ge", "Ge"], "positions_A": [[-0.014, -0.0, 0.694], [1.92, -0.0, 2.012], [1.92, 1.887, 3.394], [0.023, 1.895, 4.777], [0.003, -0.0, 6.186], [1.92, -0.0, 7.552], [1.92, 1.918, 8.918], [0.025, 1.898, 10.326], [-0.002, 3.841, 0.717], [1.92, 3.841, 2.072], [1.92, 5.795, 3.394], [0.023, 5.787, 4.777], [0.117, 3.841, 6.074], [1.92, 3.841, 7.543], [1.92, 5.764, 8.918], [0.025, 5.784, 10.326], [3.855, -0.0, 0.694], [5.762, -0.0, 2.073], [5.762, 1.919, 3.442], [3.818, 1.895, 4.777], [3.838, -0.0, 6.186], [5.762, -0.0, 7.56], [5.762, 1.803, 9.029], [3.816, 1.898, 10.326], [3.843, 3.841, 0.717], [5.762, 3.841, 2.079], [5.762, 5.763, 3.442], [3.818, 5.787, 4.777], [3.724, 3.841, 6.074], [5.762, 3.841, 7.552], [5.762, 5.879, 9.029], [3.816, 5.784, 10.326], [0.033, 0.0, 11.709], [1.921, 0.0, 13.09], [1.921, 1.935, 14.414], [-0.006, 1.927, 15.756], [0.002, 3.841, 11.661], [1.921, 3.841, 13.029], [1.921, 5.747, 14.414], [-0.006, 5.755, 15.756], [3.808, 0.0, 11.709], [5.762, 0.0, 13.03], [5.762, 1.923, 14.391], [3.847, 1.927, 15.756], [3.839, 3.841, 11.661], [5.762, 3.841, 13.023], [5.762, 5.759, 14.391], [3.847, 5.755, 15.756], [-0.002, 0.0, 17.152], [1.92, 0.0, 18.615], [1.92, 1.919, 20.075], [0.001, 1.92, 21.535], [0.001, 0.0, 22.994], [1.92, -0.0, 24.452], [1.92, 1.92, 25.909], [0.001, 1.92, 27.368], [0.001, -0.0, 28.828], [1.92, -0.0, 30.29], [1.92, 1.922, 31.746], [-0.006, 1.926, 33.203], [-0.006, 3.841, 17.163], [1.921, 3.841, 18.619], [1.92, 5.763, 20.075], [0.001, 5.762, 21.535], [0.0, 3.841, 22.993], [1.92, 3.841, 24.451], [1.92, 5.762, 25.909], [0.001, 5.762, 27.368], [0.002, 3.841, 28.824], [1.92, 3.841, 30.286], [1.92, 5.76, 31.746], [-0.006, 5.756, 33.203], [3.843, 0.0, 17.152], [5.762, 0.0, 18.619], [5.762, 1.919, 20.079], [3.84, 1.92, 21.535], [3.84, -0.0, 22.994], [5.762, -0.0, 24.452], [5.761, 1.92, 25.911], [3.84, 1.92, 27.368], [3.84, -0.0, 28.828], [5.762, 0.0, 30.285], [5.762, 1.926, 31.735], [3.847, 1.926, 33.203], [3.847, 3.841, 17.163], [5.762, 3.841, 18.628], [5.762, 5.764, 20.079], [3.84, 5.762, 21.535], [3.841, 3.841, 22.993], [5.762, 3.841, 24.452], [5.762, 5.762, 25.911], [3.84, 5.762, 27.368], [3.839, 3.841, 28.824], [5.762, 3.841, 30.276], [5.762, 5.756, 31.735], [3.847, 5.756, 33.203]]}, "run_times": ["r²SCAN+rVV10 relaxation of a strained layer in VASP, 2 runs (4 to 32 atoms): 154 to 949 s each on 16 vCPUs (Intel Xeon).", "r²SCAN and HSE06 levels of a strained layer in VASP, 2 runs (4 to 32 atoms): 197 to 376 s each on 16 vCPUs (AMD EPYC, Intel Xeon).", "r²SCAN levels of a strained layer, without and with spin–orbit coupling, in VASP, 2 runs (4 to 32 atoms): 65 to 212 s each on 16 vCPUs (AMD EPYC, Intel Xeon).", "r²SCAN relaxation of the superlattice in VASP (96 atoms): 957 s on 60 vCPUs (Intel Xeon)."]}